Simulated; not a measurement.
{"formula": "Yb2IrIn8", "space_group": "P4/mmm", "property": "plasma frequency and Fermi velocity", "method": {"name": "r²SCAN", "program": "The DFT code and BoltzTraP2 26.3.1", "known_error": "In our tests on 28 metals, its plasma frequencies missed the measured ones by 13% in the median and were mostly too high, most of all in the magnets Fe and FeSn, at 1.7 and 2.6 times the measured."}, "notes": ["BoltzTraP2 interpolated the bands from 528 irreducible k-points. The sums over the Fermi surface are at 300 K, without spin–orbit coupling. The plasma frequency is Drude's, unscreened. All electrons are taken to have one mean free path λ, which isn't calculated. Correlations that make electrons heavier are left out.", "The remaining notes are on the crystal's structure and ground state.", "r²SCAN binds trivalent Yb too weakly, by about 0.6 eV for each Yb atom beyond its usual error, and divalent YbCl₂ by 0.4, in our tests against measurement. It also puts Yb's filled 4f levels too high, which narrows the gap of a compound of divalent Yb or closes it."], "values": {"plasma_frequency_eV": 4.13, "rms_fermi_velocity_1e5_m_per_s": 6.31, "resistivity_times_mean_free_path_1e-16_ohm_m2": 19.0, "lowest_plasma_frequency_eV": 3.2, "highest_plasma_frequency_eV": 4.52, "resistivity_times_mean_free_path_along_best_axis_1e-16_ohm_m2": 16.1, "resistivity_times_mean_free_path_along_worst_axis_1e-16_ohm_m2": 29.7}, "structure": {"cell": {"a": 4.617, "c": 12.083}, "sites": [["Yb", "2g", 0, 0, 0.3077], ["Ir", "1a", 0, 0, 0], ["In", "2e", 0, 0.5, 0.5], ["In", "2h", 0.5, 0.5, 0.3079], ["In", "4i", 0, 0.5, 0.124]], "relaxed_in": "r²SCAN", "starting_structure": "a calculated one from the Materials Project"}, "ground_state": {"method": "r²SCAN", "program": "dft", "energy_above_hull_meV_per_atom": 1, "magnetic_order": "none"}, "notes_on_the_results": {"notes": ["The plasma frequency is 4.52 eV in the ab plane and 3.20 along c, with a root mean square of 4.13. On their own k-mesh, these sums have 0.38 states per eV and atom at the Fermi level.", "The resistivity times λ is 16.1 × 10⁻¹⁶ Ω m² in the ab plane and 29.7 along c, with a harmonic mean of 19.0.", "The remaining notes are on the crystal's structure and ground state.", "Spin–orbit coupling takes the ground state's density of states at the Fermi level from 0.37 to 0.51 per eV per atom."]}, "run_times": {"this_property": ["r²SCAN single point with band energies (11 atoms, 196 k-points, bands at 40 k-points): 38 s on 4 vCPUs (AMD EPYC).", "r²SCAN single point with band energies, 6 runs (11 atoms, 196 k-points): from 14 s (bands at 92 k-points) to 54 s (bands at 528 k-points) on 16 vCPUs (AMD EPYC), summing to 3.3 min.", "BoltzTraP2, band interpolation and Boltzmann transport, 4 runs (11 atoms): from 12 s (17 bands, 40 irreducible k-points) to 21 s (17 bands, 216 irreducible k-points) on 4 vCPUs (AMD EPYC), summing to 65 s.", "Together these used 59 vCPU-minutes."]}}